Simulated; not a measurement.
{"film": "amorphous Ga₂O₃", "defect": "an oxygen vacancy", "method": "Plane-wave PAW DFT in VASP 6.6.1, with the potentials In_d, Ga_d_GW, Zn, O and H, at 450 eV, in a periodic amorphous cell of about 72 metal atoms, made self-consistent at the one k-point (¼, ¼, ¼). Each run begins with a rough one in PBEsol, which in a charged cell gives a BRMIX warning, as it starts from neutral atoms. Every run is a single point at a structure that r²SCAN relaxed in our DFT code, in a cell that a learned potential had quenched. A defect's structure is a minimum from a search about one site. It needn't be the lowest there, nor its charge the stable one. The cell has one defect for about 100 O, and a uniform background cancels any charge. Its O are matched to the perfect film's by the least movement, which also names any vacant site, and a distance from the defect is from the nearest of that site and its H. r²SCAN and LAK are meta-GGAs, and HSE06 is a screened hybrid. A shift is a core electron's binding energy, as XPS sees it, less its element's mean in the perfect cell. An initial-state shift has no hole, and is that of the depth of r²SCAN's 1s level, for the metals too. A shift with the hole comes from the cost in total energy of taking an electron from one atom's O 1s, In 3d, Ga 2p or Zn 2p shell and out of the cell, while the valence electrons relax, without spin, and the atoms and the other core electrons are held. That cost less the 1s level's depth is set against its mean over eight O, or two atoms of that metal, drawn at random from the perfect cell, and the difference is added to the initial-state shift. A defect's cell is aligned with the perfect one on the levels of the half of the atoms that lie furthest from the defect. The atoms described are any hydroxyl's O, the nearest metal to any H on metal and, where electrons are trapped, the nearby metal or pair of metals whose spheres gain most s electrons in r²SCAN. Beside an H, those must also match the metals that hold the electrons in our DFT code. If that leaves no O or no metal, the most changed one is added, which is that within 4 Å whose 1s level the defect moves most, up or down. In, Ga and Zn count as bonded to O within 2.65, 2.35 and 2.5 Å, and to H within 2.45, 2.2 and 2.25, and H to O within 1.3.", "film's_making": "The film is modelled by 8 cubic, periodic and stoichiometric cells of 180 atoms, with no surface and no hydrogen of their own. A learned potential cooled each from a melt, at 10 K/ps from 1,900 to 700 K, at no pressure. r²SCAN relaxed the cells to zero pressure, though a cube keeps a shear stress of about 1 GPa, and aged them: it put a vacancy (neutral, and +2) or a proton at each O, or a hydride beside each metal atom, relaxed, undid that and relaxed again, and kept any form that was over 0.04 eV lower with no O–O or metal–metal bond. A wider search can still find lower ones. A sputtered or ALD film isn't made so, and its structure may differ.", "known_errors": "An initial-state shift can have the wrong sign beside a defect: in our first 450 or so defects, r²SCAN's hole added 0.4 to 1.0 eV at a hydroxyl, and took 0.3 to 1.0 eV from a metal with trapped electrons, 0.2 ± 0.1 from a hydride's metal and 0.1 ± 0.2 from an O beside a vacancy. Beside a charged defect that was alone, with no free carriers, the shifts would be roughly 0.2 eV higher for each positive charge and lower for each negative one, which can be 100% of them, and that isn't added. The few drawn atoms leave the zero of the shifts with a hole unsure by about 0.04 eV, or 8% of a shift of 0.5 eV. In five defects' cells, a cutoff of 600 eV or four k-points moved r²SCAN's shifts by at most 0.01 eV, or 2% of their mean size. Between gases, such shifts were within about 5% of those of PySCF with all electrons, though each metal had only two or three gases. No larger cell was tried, and no second code has repeated a film.", "lab_check": "Against hydroxyls' measured O 1s shifts in eight crystalline hydroxides and oxyhydroxides, r²SCAN's were 14% (0.16 eV) off on average, mostly too small, which passes our bar of 25%. LAK's and HSE06's were 12% off. In amorphous InGaZnO₄, ZnGa₂O₄ and ZnAl₂O₄, seven separations of O 1s from a metal's line, less the same in that metal's own oxide, were 92% (0.23 eV) off in r²SCAN, which misses that bar, though the sources themselves scatter by 0.1 to 0.3 eV. The shifts of metal–metal bonds in GaSe and InSe had the right sign and were 33% too small, but are too few for a test. No shift at a vacancy or a hydride was checked.", "series": "XPS shifts: oxygen vacancies in amorphous Ga₂O₃", "cell": {"name": "cell 5, site 112", "atoms_with_no_defect": "Ga72 O108", "side_Å": 12.87, "film's_density_g/cm³": 5.26}, "charge": "0", "metals_about_the_vacant_site_in_the_perfect_film": "Ga3", "atoms_within_4_Å_of_the_defect_or_described_below,_by_their_numbers_in_this_cell,_xyz_in_Å": "the vacant site: 0.00 0.00 0.00; Ga 19: -1.23 -0.28 0.65; Ga 11: 0.94 1.37 0.06; O 141: -0.19 1.50 -1.79; O 77: -2.13 -0.66 -1.01; Ga 56: -0.89 -0.20 -2.33; O 109: -1.37 -2.08 1.16; O 148: 0.67 -1.26 -2.44; O 91: 1.79 1.35 1.83; O 157: 0.31 3.14 0.27; O 145: -2.66 0.31 1.79; O 146: 2.67 1.80 -0.75; Ga 38: -1.25 2.95 -0.88; Ga 32: 0.11 -3.14 1.22; Ga 23: 1.64 -2.67 -1.67; O 84: 3.15 -1.68 -1.04; O 178: 1.14 -3.60 -0.17; O 79: -2.84 1.99 -1.59; O 156: 3.11 -1.34 1.80", "atoms": [{"line": "O 1s of atom 145", "is": "the most changed O within 4 Å", "neighbours_(and_how_many_O_each_metal_has)": "Ga at 1.87 Å (4 O), Ga at 1.91 Å (4 O), Ga at 1.92 Å (3 O)", "from_the_defect_Å": 3.22, "in_the_perfect_film": "Ga at 1.82 Å (4 O), Ga at 1.89 Å (4 O), Ga at 1.93 Å (4 O)", "moved_from_there_Å": 0.11, "initial-state_shift_in_r²SCAN_eV": 0.3, "of_which_the_change_from_the_perfect_film_eV": -0.38, "shift_with_the_hole_eV": {"r²SCAN": 0.13, "LAK": 0.15, "HSE06": 0.14}}, {"line": "Ga 2p of atom 19", "is": "a metal with a share of the trapped electrons", "neighbours": "O at 1.88, 1.92 and 1.93 Å; nearest metal Ga at 2.78 Å", "from_the_defect_Å": 1.42, "in_the_perfect_film": "O at 1.80, 1.82, 1.82 and 1.85 Å; nearest metal Ga at 2.85 Å", "moved_from_there_Å": 0.44, "s_electrons_gained_in_r²SCAN": 0.1, "initial-state_shift_in_r²SCAN_eV": 0.15, "of_which_the_change_from_the_perfect_film_eV": 0.0, "shift_with_the_hole_eV": {"r²SCAN": -0.35, "LAK": -0.34, "HSE06": -0.37}}, {"line": "Ga 2p of atom 11", "is": "a metal with a share of the trapped electrons", "neighbours": "O at 1.89, 1.96, 1.97 and 2.17 Å; nearest metal Ga at 2.78 Å", "from_the_defect_Å": 1.66, "in_the_perfect_film": "O at 1.87, 1.87, 1.88, 1.95 and 2.25 Å; nearest metal Ga at 2.90 Å", "moved_from_there_Å": 0.25, "s_electrons_gained_in_r²SCAN": 0.05, "initial-state_shift_in_r²SCAN_eV": 0.41, "of_which_the_change_from_the_perfect_film_eV": 0.18, "shift_with_the_hole_eV": {"r²SCAN": -0.07, "LAK": -0.05, "HSE06": -0.08}}], "other_atoms_within_4_Å": {"columns": "the atom (and its neighbours), its distance from the defect in Å, its initial-state shift in r²SCAN, and the change in that from the perfect film, in eV", "rows": ["O 141 (Ga4) 2.34 0.38 0.17", "O 77 (Ga3) 2.45 0.36 -0.03", "Ga 56 (4 O, was 5 O) 2.51 0.49 0.07", "O 109 (Ga3) 2.75 0.15 -0.19", "O 148 (Ga3) 2.83 0.69 0.18", "O 91 (Ga3) 2.90 0.37 -0.08", "O 157 (Ga3) 3.17 -0.27 -0.14", "O 146 (Ga3) 3.30 0.18 -0.13", "Ga 38 (5 O) 3.33 0.06 -0.02", "Ga 32 (4 O) 3.37 0.14 -0.08", "Ga 23 (4 O) 3.55 0.28 0.12", "O 84 (Ga3) 3.71 0.32 0.06", "O 178 (Ga2) 3.78 0.31 0.05", "O 79 (Ga3) 3.81 -0.15 -0.12", "O 156 (Ga3) 3.83 -0.25 -0.04"]}, "initial-state_shifts_in_r²SCAN_of_the_cell's_107_O": {"mean_change_from_the_perfect_film_of_the_12_within_4_Å_eV": -0.05, "greatest_eV": {"here": 1.28, "at_the_same_sites_in_the_perfect_film": 1.3}, "number_over_+0.8_eV": {"here": 1, "at_the_same_sites_in_the_perfect_film": 1}}, "mean_seconds_for_one_hole_on_16_vCPUs,_with_the_last_two_starting_from_r²SCAN's_orbitals": {"the start in PBEsol": 278, "r²SCAN": 370, "LAK": 362, "HSE06": 2584}, "run_times": ["r²SCAN ground state, with core levels and field gradients, in VASP, 2 runs (179 to 180 atoms): 680 to 764 s each on 16 vCPUs (AMD EPYC, Intel Xeon).", "single points with a core hole in r²SCAN, then LAK, then HSE06, in VASP, 3 runs (179 atoms): 2,834 to 4,127 s each on 16 vCPUs (AMD EPYC, Intel Xeon).", "LAK ground state, with core levels and field gradients, in VASP (179 atoms): 781 s on 16 vCPUs (AMD EPYC).", "HSE06 ground state, with core levels and field gradients, in VASP (179 atoms): 3,931 s on 16 vCPUs (Intel Xeon)."]}